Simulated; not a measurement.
{"formula": "La6NSe3S2", "space_group": "C2/m", "property": "plasma frequency and Fermi velocity", "method": {"name": "r²SCAN+rVV10", "program": "The DFT code and BoltzTraP2 26.3.1", "known_error": "In our tests on 28 metals, its plasma frequencies missed the measured ones by 13% in the median and were mostly too high, most of all in the magnets Fe and FeSn, at 1.7 and 2.6 times the measured."}, "notes": ["BoltzTraP2 interpolated the bands from 553 irreducible k-points. The sums over the Fermi surface are at 300 K, without spin–orbit coupling. The plasma frequency is Drude's, unscreened. All electrons are taken to have one mean free path λ, which isn't calculated. Correlations that make electrons heavier are left out."], "structure": {"cell": {"a": 7.165, "b": 12.383, "c": 7.284, "beta": 109.1}, "sites": [["La", "4i", 0.237, 0, 0.7787], ["La", "8j", 0.2277, 0.1557, 0.2175], ["N", "2a", 0, 0, 0], ["Se", "2d", 0, 0.5, 0.5], ["Se", "4h", 0, 0.1731, 0.5], ["S", "4g", 0, 0.3341, 0]], "relaxed_in": "r²SCAN+rVV10", "starting_structure": "a calculated one from the Alexandria database"}, "values": {"plasma_frequency_eV": 2.87, "rms_fermi_velocity_1e5_m_per_s": 4.33, "resistivity_times_mean_free_path_1e-16_ohm_m2": 27.3, "lowest_plasma_frequency_eV": 2.25, "highest_plasma_frequency_eV": 3.14, "resistivity_times_mean_free_path_along_best_axis_1e-16_ohm_m2": 23.7, "resistivity_times_mean_free_path_along_worst_axis_1e-16_ohm_m2": 39.2}, "ground_state": {"method": "r²SCAN+rVV10", "program": "dft", "energy_above_hull_meV_per_atom": 24, "magnetic_order": "none"}, "notes_on_the_results": {"notes": ["The plasma frequency is 3.14 eV along a, 3.13 along b and 2.25 normal to the ab plane, with a root mean square of 2.87. On their own k-mesh, these sums have 0.43 states per eV and atom at the Fermi level.", "The resistivity times λ is 23.7 × 10⁻¹⁶ Ω m² along b, 23.8 at 3° from a and 39.2 at 3° from the normal to the ab plane, with a harmonic mean of 27.3."]}, "run_times": {"this_property": ["r²SCAN+rVV10 single point with band energies, 5 runs (12 atoms, 160 k-points): from 18 s (bands at 84 k-points) to 47 s (bands at 553 k-points) on 16 vCPUs (AMD EPYC), summing to 2.8 min.", "BoltzTraP2, band interpolation and Boltzmann transport, 3 runs (12 atoms, 6 bands): from 2 s (84 irreducible k-points) to 3 s (553 irreducible k-points) on 4 vCPUs (Intel Xeon), summing to 8 s.", "Together these used 46 vCPU-minutes."]}}